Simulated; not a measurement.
{"formula": "Li2ZrF6", "space_group": "P-31m", "property": "surface energy and band edges", "of": {"face": "(1 0 -1 0)", "termination": "LiF2, with ZrF2 at 1.42 Å beneath it as cut"}, "method": {"name": "r²SCAN on a slab, with HSE06 for the band edges that are marked so", "program": "dft", "known_error": "In our tests on ten faces, ionisation energies were on average 0.4 eV off in HSE06 and 0.8 in r²SCAN, and up to 1.1 and 1.7 too low (MgO), and seven faces' affinities 0.3 and 0.4 eV off on average, and up to 0.9 and 1.2; the surface energy is untested."}, "notes": ["The cut breaks 17.4 Li–F (2.01 Å) bonds per nm², for the two new faces together.", "The slab is bare and stoichiometric. A learned potential (PET-OMat) chose its cut and starting positions, from which r²SCAN relaxed it, with its middle held. A reconstruction may have been missed.", "The remaining notes are on the crystal's structure and ground state.", "The gap of a halide in r²SCAN is typically 25 to 35% too narrow, by our tests."], "caution": "Some of these results are doubtful; see the notes after them.", "structure": {"cell": {"a": 4.951, "c": 4.642}, "sites": [["Li", "2c", "1/3", "2/3", 0], ["Zr", "1b", 0, 0, 0.5], ["F", "6k", 0.3304, 0, 0.2431]], "relaxed_in": "r²SCAN", "starting_structure": "a measured one from the Crystallography Open Database", "slab": {"atoms": 45, "thickness_A": 21.4, "surface_cell": {"a": 4.64, "b": 4.95, "gamma": 90.0}}}, "values": {"surface_energy_J_per_m2": 0.36, "ionisation_energy_eV": 9.36, "electron_affinity_eV": 1.86, "ionisation_energy_hse06_eV": 10.49, "electron_affinity_hse06_eV": 1.45, "gap_at_face_eV": 7.5, "tensile_surface_stress_averaged_over_directions_N_per_m": 0.2, "outer_atoms_move_out_from_slab_middle_A": {"F": 0.01, "Li": -0.16}}, "ground_state": {"method": "r²SCAN", "program": "dft", "energy_above_hull_meV_per_atom": 0, "magnetic_order": "none"}, "notes_on_the_results": {"notes": ["The gap is wider than any in our tests, so the band edges may be off by more than in those."]}, "run_times": {"this_property": ["The learned potential PET-OMat, first guess at the structure, which DFT may not use (9 atoms): 10 s on 4 vCPUs (AMD EPYC).", "The learned potential PET-OMat, screening and relaxations of candidate slabs, 3 runs (at most 128 atoms): from 54 s (1 face) to 6.9 min (12 faces) on 16 vCPUs (AMD EPYC), summing to 9.2 min.", "r²SCAN relaxation in a fixed cell, 3 runs (cell with vacuum): from 16 s (27 atoms, 16 k-points, 4 steps) to 35 s (36 atoms, 12 k-points, 6 steps) on 4 vCPUs, summing to 67 s.", "r²SCAN single point, 5 runs: from 3 s (9 atoms, 150 k-points) to 12 s (27 atoms, 25 k-points, cell with vacuum) on 4 vCPUs (AMD EPYC 9R45), summing to 31 s.", "r²SCAN single point (36 atoms, 15 k-points, cell with vacuum): 6 s on 16 vCPUs (AMD EPYC).", "r²SCAN relaxation in a fixed cell, 3 runs (cell with vacuum): from 14 s (45 atoms, 16 k-points, 2 steps) to 28 s (54 atoms, 12 k-points, 5 steps) on 16 vCPUs (Intel Xeon), summing to 61 s.", "r²SCAN single point, 3 runs (cell with vacuum): from 11 s (45 atoms, 25 k-points) to 21 s (54 atoms, 15 k-points) on 16 vCPUs (Intel Xeon), summing to 52 s.", "r²SCAN single point, 3 runs (cell with vacuum): from 9 s (27 atoms, 9 k-points) to 27 s (36 atoms, 6 k-points) on 4 vCPUs (Intel Xeon), summing to 51 s.", "r²SCAN single point with band energies, 3 runs (cell with vacuum): from 15 s (45 atoms, 25 k-points, bands at 14 k-points) to 55 s (54 atoms, 15 k-points, bands at 29 k-points) on 16 vCPUs (Intel Xeon), summing to 2.1 min.", "r²SCAN single point with band energies, 2 runs (9 atoms, bands at 1 k-point): 4 s (4×4×4 k-mesh) and 4 s (81 k-points) on 4 vCPUs (Intel Xeon).", "HSE06 single point with band energies (9 atoms, 4×4×4 k-mesh, bands at 3 k-points): 6 s on 16 vCPUs (Intel Xeon 6975P-C).", "HSE06 single point, 3 runs (cell with vacuum): from 16 s (27 atoms, 9 k-points) to 46 s (36 atoms, 6 k-points) on 16 vCPUs (Intel Xeon), summing to 83 s.", "Together these used 4.1 vCPU-hours.", "These runs were for 3 cuts of its faces together."]}}